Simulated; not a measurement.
{"compound": "Ga(tBu)3", "formula": "C12H27Ga", "g_per_mol": 241.1, "ligands_with_charges_guessed_from_their_bond_lengths": {"tBu": "C[C-](C)C, bound by 1 C in the start"}, "crystal": "This packing is hypothetical. The start is the measured structure of Al(tBu)3 (at 150 K, 2005, doi:10.1021/om050572y; COD 4061713), with its Al replaced by Ga. A real crystal of the compound, if there is one, may pack or join in another way, which would probably make it less volatile. Some of its sites were disordered, and only one of each was kept. As it's used here, it's in P2_1/c and is made of molecules, with 8 C12H27Ga in a primitive cell.", "method": "Plane-wave PAW DFT in VASP 6.6.1, at 520 eV, without spin–orbit coupling. rev-vdW-DF2 relaxed the crystal, with its cell and in its starting symmetry unless a mode at Γ proved clearly unstable, and the free molecule. r²SCAN-D4, r²SCAN+rVV10 and, in all but the dearest crystals, PBE0-D4 are single points on those structures. The compound is taken to stay this crystal and to evaporate whole: melting, other crystal forms, the loss of a ligand and decomposition weren't calculated, so a value doesn't show that it can be sublimed. Each molecule is in a cube that keeps it over 9 Å from its images, with a dipole correction. The crystal's k-mesh is 2×1×1 for its energies, in a primitive cell of 10.2×17.5×17.4 Å, and repeats over at least 10.5 Å for its relaxation. PBE0's exact exchange is cut off at 7 Å in both phases. No larger or smaller molecule was tried in the vapour. Its vibrations weren't calculated, so it has no vapour pressure, and the crystal's stability is untested.", "known_errors": ["In a check against measurements, rev-vdW-DF2 met our marks for enthalpies and temperatures, but missed our mark for changes between like compounds. They're mostly halides, carbonyls, cyclopentadienyls and β-diketonates, with no amide or alkoxide. Some vibrations, single points and gases' shapes were redone after its first scores.", "On 69 measured crystals the enthalpy's mean error was 13% in rev-vdW-DF2, 13% in r²SCAN-D4, 19% in r²SCAN+rVV10 and 11% in PBE0-D4, with biases of +8%, +3%, +17% and +3%. Part of that is the measurements', as two of one compound differ by 13% on average, in the 39 that have several. In rev-vdW-DF2 the change between 92 like pairs was off by 14 kJ/mol (81% of its mean size), with the right sign in 40 of the 53 changes of 10 kJ/mol or more.", "On 29, the kelvins at which a measured pressure is reached were off by 8%, 12%, 8% and 12%, in that order of methods, and the pressures by a mean 1.0, 1.6, 1.0 and 1.7 powers of ten. For the 16 metal-organics, hypothetical packings included, log10 of the calculated pressure over the measured one averaged +1.2, +1.9, +0.1 and +2.4, and 9 M(acac)3's entropies of sublimation were 12 to 20% too high, which r²SCAN+rVV10's high enthalpies offset.", "Hypothetical packings were off by 24% in 25 enthalpies and 15% in 6 temperatures, in rev-vdW-DF2. The worst temperature, ZrBr4's, was off by -44%.", "A second DFT program, our DFT code, repeated 44 early crystals' static energies on the same structures. It differed by a mean 1.5% in r²SCAN+rVV10, but was always lower in rev-vdW-DF2: by 4 to 7% for compounds with carbon, and by up to 18% for halides.", "In small crystals, 680 eV (six tested) or finer grids (five) moved the static energies by 0.6% at most. Another 3 Å on the least vacuum and the mesh's least repeat (eleven) moved them by up to 0.3%, or 2% in SbI3. A larger cell for the vibrations moved six crystals' entropies by up to 1.6%, and their lowest optical modes by up to 7%, but in 39 whose first cell had forces of over 0.04 eV/Å it moved the entropy by up to 6%, and in 17 of those a low mode by 10 to 58%. ", "For a random 30 early molecules of over 35 atoms, a longer search of the gas's shapes, from another seed, gained at most 0.6 kJ/mol (0.3% of the static energy). "], "spin": {"net_unpaired_electrons": "0", "about": "No other spin of the crystal's own molecule was calculated."}, "sublimation": [{"change": "Ga(tBu)3, crystal → Ga(tBu)3, gas", "static_energy_kJ_per_mol": {"rev-vdW-DF2": 87.5, "r²SCAN-D4": 82.7, "r²SCAN+rVV10": 94.0, "PBE0-D4": 75.2, "range": "18.8 kJ/mol, 22% of their mean size"}, "enthalpy_at_298_K_kJ_per_mol_guessed_as_2RT_less": {"rev-vdW-DF2": 82.5, "r²SCAN-D4": 77.8, "r²SCAN+rVV10": 89.0, "PBE0-D4": 70.2, "range": "18.8 kJ/mol, 24% of their mean size"}}], "parts_of_the_first_static_energy_kJ_per_mol": {"parting_the_rigid_molecules_in_rev-vdW-DF2": 92.3, "their_relaxing_in_the_gas_in_rev-vdW-DF2": -4.8, "the_D4_term_of_r²SCAN-D4": 55.6, "the_D4_term_of_PBE0-D4": 89.5}, "in_rev-vdW-DF2": {"mean_bonds_Å": {"relaxed_crystal": {"Ga–C": 2.04}, "gas": {"Ga–C": 2.037}}, "crystal": {"density_g_per_cm3": 1.179, "short_contacts_between_molecules_Å": {"H···H": 2.14, "C···H": 2.88, "C···C": 3.56, "Ga···C": 2.98}, "space_group": "P2_1/c", "hall_symbol": "-P 2ybc", "cell_Å_and_degrees": [17.45, 10.155, 17.796, 90.0, 120.567, 90.0], "fractional_sites": "Ga 0.4205 0.2512 0.2381; Ga 0.0655 0.7248 0.3334; C 0.6178 0.2245 0.3130; C 0.5184 0.0297 0.2400; C 0.5282 0.2105 0.1509; C 0.3468 0.1065 0.3252; C 0.5017 0.1824 0.4277; C 0.3771 0.3432 0.3710; C 0.2766 0.1443 0.0848; C 0.3188 0.3668 0.0576; C 0.2338 0.3486 0.1341; C 0.5286 0.1798 0.2353; C 0.4127 0.2213 0.3475; C 0.3065 0.2838 0.1226; C 0.9776 0.9373 0.2182; C 0.8703 0.7626 0.2031; C 0.9651 0.7293 0.1375; C 0.0266 0.8599 0.4507; C 0.1267 0.6666 0.5200; C 0.9652 0.6304 0.4171; C 0.2300 0.8621 0.4106; C 0.2492 0.6182 0.4086; C 0.1977 0.7498 0.2731; C 0.9627 0.7874 0.2157; C 0.0452 0.7167 0.4362; C 0.1921 0.7361 0.3560; H 0.6235 0.2048 0.3764; H 0.6293 0.3307 0.3099; H 0.6734 0.1723 0.3123; H 0.4585 0.9920 0.1814; H 0.5158 0.9993 0.2981; H 0.5776 0.9811 0.2433; H 0.5322 0.3172 0.1415; H 0.4685 0.1722 0.0926; H 0.5867 0.1644 0.1525; H 0.3697 0.0149 0.3091; H 0.2798 0.1289 0.2701; H 0.3396 0.0841 0.3823; H 0.4918 0.1601 0.4833; H 0.5512 0.2623 0.4490; H 0.5312 0.0936 0.4169; H 0.3138 0.3794 0.3161; H 0.4253 0.4252 0.3937; H 0.3650 0.3193 0.4249; H 0.2652 0.0792 0.1280; H 0.3250 0.0957 0.0714; H 0.2128 0.1492 0.0217; H 0.3690 0.3263 0.0440; H 0.3378 0.4691 0.0803; H 0.2550 0.3717 0.9945; H 0.1712 0.3567 0.0701; H 0.2524 0.4494 0.1608; H 0.2184 0.2919 0.1775; H 0.9270 0.9801 0.1539; H 0.0438 0.9633 0.2288; H 0.9694 0.9848 0.2694; H 0.8616 0.8116 0.2535; H 0.8565 0.6568 0.2040; H 0.8180 0.8013 0.1390; H 0.9144 0.7783 0.0766; H 0.9488 0.6234 0.1292; H 0.0298 0.7419 0.1418; H 0.9663 0.9008 0.3940; H 0.0829 0.9264 0.4660; H 0.0159 0.8649 0.5070; H 0.1134 0.6692 0.5747; H 0.1865 0.7272 0.5399; H 0.1430 0.5639 0.5137; H 0.9777 0.5256 0.4116; H 0.9039 0.6591 0.3570; H 0.9515 0.6384 0.4713; H 0.3000 0.8770 0.4274; H 0.2302 0.8583 0.4726; H 0.1929 0.9513 0.3752; H 0.2257 0.5253 0.3717; H 0.2508 0.6052 0.4708; H 0.3189 0.6327 0.4243; H 0.1604 0.8358 0.2334; H 0.1728 0.6615 0.2312; H 0.2681 0.7638 0.2910"}, "gas": {"Ga(tBu)3": {"search": "The learned potential OrbMol-v2 relaxed 24 shaken starts, with any groups turned, and no other isomer tried. DFT relaxed the shape that it has in the crystal's start, and the potential's lowest. They ended within 0.3 kJ/mol.", "ligand_atoms_at_bonding_distance": "Ga has 3 C", "dipole_D": 0.08, "structure_Å": "Ga 0.068 -0.075 0.080; C -1.645 -2.369 0.834; C -2.481 -0.832 -0.965; C -0.718 -2.524 -1.467; C -0.809 2.547 0.801; C -1.588 0.815 2.419; C 0.789 1.540 2.454; C 1.060 0.764 -2.464; C 2.487 -0.983 -1.365; C 2.602 1.380 -0.603; C -1.245 -1.556 -0.404; C -0.413 1.258 1.543; C 1.664 0.290 -1.131; H -2.107 -1.751 1.617; H -0.784 -2.894 1.280; H -2.385 -3.146 0.550; H -2.934 -0.140 -0.238; H -3.261 -1.573 -1.238; H -2.250 -0.260 -1.880; H -1.510 -3.254 -1.733; H 0.148 -3.103 -1.107; H -0.422 -2.015 -2.397; H -1.694 2.403 0.157; H 0.006 2.942 0.173; H -1.069 3.339 1.533; H -1.840 1.619 3.141; H -1.350 -0.085 3.008; H -2.499 0.607 1.836; H 1.654 1.938 1.904; H 1.118 0.637 2.996; H 0.511 2.292 3.220; H 0.486 1.700 -2.354; H 0.396 0.011 -2.920; H 1.870 0.968 -3.195; H 3.329 -0.765 -2.053; H 1.897 -1.792 -1.818; H 2.928 -1.368 -0.430; H 3.402 1.576 -1.346; H 3.098 1.081 0.335; H 2.086 2.335 -0.423"}}}, "run_times": ["r²SCAN single point on a molecule, to choose its spin, in VASP (40 atoms): 75 s on 16 vCPUs (AMD EPYC).", "rev-vdW-DF2 relaxation of a crystal and its cell in VASP (320 atoms): 4,008 s on 32 vCPUs (AMD EPYC).", "single points on a crystal, up to r²SCAN+rVV10, in VASP (320 atoms): 992 s on 32 vCPUs (AMD EPYC).", "single points on a crystal, up to PBE0, in VASP (320 atoms): 3,716 s on 32 vCPUs (AMD EPYC).", "rev-vdW-DF2 single point on a molecule in its crystal's shape, in VASP, 2 runs (40 atoms): 103 to 135 s each on 16 vCPUs (AMD EPYC).", "a search of a molecule's shapes, with the learned potential OrbMol-v2 (40 atoms): 54 s on 8 vCPUs (AMD EPYC).", "rev-vdW-DF2 relaxation of a molecule in VASP, 2 runs (40 atoms): 286 to 439 s each on 16 vCPUs (AMD EPYC).", "single points on a molecule, up to r²SCAN+rVV10, in VASP (40 atoms): 261 s on 16 vCPUs (Intel Xeon).", "single points on a molecule, up to PBE0, in VASP (40 atoms): 333 s on 16 vCPUs (AMD EPYC)."]}